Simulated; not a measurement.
{"material": "amorphous Zr₀.₈Ta₀.₂O₂.₁ on 4H-SiC", "family": "amorphous insulators on GaN and silicon carbide", "design": {"channel": "4H-SiC", "host": "Zr", "guest": "Ta", "share": 0.2, "nitrogen": 0}, "what": "one periodic stack of amorphous Zr₀.₈Ta₀.₂O₂.₁ and 4H-SiC(0001), with two interfaces", "formula": "Ta6Zr24C120H24O75Si120", "method": "Quenched from the melt with the learned potential PET-MAD, and partly relaxed in r²SCAN with the channel's inner planes held. The barriers use this stack's line-up, HSE06 edges for the channel, and dielectric-dependent PBE0 edges for the vibrating glass. The channel is two mirrored halves, whose backs are capped with hydrogen and face each other across a gap.", "check_against_measurements": {"summary": "Barriers for holes were compared with 18 photoemission values from three groups, mostly of simple oxides on GaN. A change of insulator within one group's values was 0.63 eV off, against 1.03 eV for predicting no change, but among the metal oxides alone it was hardly better than predicting no change. Barriers for electrons failed the same check (1.6 eV off, no better than no change), and oxynitrides, the interface's own dipole and the other properties are unchecked.", "properties": {"barrier for holes": {"bar": "missed, with an error in a change of 0.63 eV, where 0.5 was allowed and predicting no change gives 1.03", "least_change_taken_as_resolved": "0.65 eV"}}, "failed": {"barrier for electrons": "an error in a change of 1.63 eV, against a bar of 0.50 and 1.60 for predicting no change"}}, "known_limit": "Against 12 measured cases on GaN and SiC, ten of this method's conduction edges were within about 0.8 eV, as often high as low. MgO's was about 3 eV too low, and that of an oxide of Al and Ti 1.5 eV too high. So a change in the barrier for electrons between insulators was no better than predicting none.", "caveats": ["By our own rule, a cell is partly crystallised if its cations' strongest Bragg peak is over half a perfect crystal's. Glassy ones have 0.15 to 0.4 of it, and some lie between.", "The hybrid's gaps of these glasses can miss those of real films by about 2 eV either way. Silica's is 9.9 eV against a measured 8.9 (Afanas'ev and Stesmans, 2000), and MgO's barriers on GaN are 2.3 eV for holes and 0.1 for electrons, against a measured 1.2 and 2.8 (Supardan and colleagues, 2019)."], "quench_ps": 13.8, "partly_crystallised": false, "strongest_bragg_peak_of_the_cations": 0.323, "barriers_ev": {"electrons": -0.171, "holes": 2.582}, "r2scan_gap_at_one_k_point_ev": 1.959, "largest_force_left_ev_angstrom": 0.073, "structure_from_learned_potential": {"lattice_angstrom": [[9.228, 5.328, 0.0], [-9.228, 5.328, 0.0], [0.0, 0.0, 43.94]], "sites_fractional": [["Si", 0.0003, 0.501, 0.623], ["Si", 0.165, 0.834, 0.6246], ["Si", 0.0001, 0.9989, 0.6231], ["Si", 0.1627, 0.3334, 0.6235], ["Si", 0.3388, 0.6705, 0.6252], ["Si", 0.3348, 0.1698, 0.6232], ["Si", 0.5002, 0.5009, 0.6234], ["Si", 0.6663, 0.8343, 0.6245], ["Si", 0.5023, 0.9981, 0.6256], ["Si", 0.6668, 0.3331, 0.6229], ["Si", 0.831, 0.667, 0.6233], ["Si", 0.8339, 0.1679, 0.6231], ["C", 0.1692, 0.6684, 0.6107], ["C", 0.3349, 0.0011, 0.611], ["C", 0.1665, 0.1676, 0.6094], ["C", 0.3318, 0.5003, 0.6104], ["C", 0.5012, 0.8342, 0.6091], ["C", 0.5004, 0.3342, 0.6086], ["C", 0.6657, 0.6679, 0.6093], ["C", 0.834, 0.0006, 0.61], ["C", 0.6662, 0.1655, 0.6097], ["C", 0.8336, 0.501, 0.6094], ["C", 0.9993, 0.8331, 0.6088], ["C", 0.9992, 0.3344, 0.6085], ["Si", 0.1675, 0.6672, 0.567], ["Si", 0.3339, 0.0001, 0.5672], ["Si", 0.1666, 0.1668, 0.5664], ["Si", 0.333, 0.5003, 0.5669], ["Si", 0.5001, 0.8334, 0.5667], ["Si", 0.4999, 0.3334, 0.5662], ["Si", 0.6663, 0.6671, 0.5665], ["Si", 0.8331, 0.9998, 0.5667], ["Si", 0.6661, 0.1659, 0.5666], ["Si", 0.8334, 0.5002, 0.5664], ["Si", 0.9999, 0.8333, 0.5663], ["Si", 0.9999, 0.3335, 0.5661], ["C", 0.1667, 0.5, 0.5522], ["C", 0.3333, 0.8333, 0.5522], ["C", 0.1667, 1.0, 0.5522], ["C", 0.3333, 0.3333, 0.5522], ["C", 0.5, 0.6667, 0.5522], ["C", 0.5, 0.1667, 0.5522], ["C", 0.6667, 0.5, 0.5522], ["C", 0.8333, 0.8333, 0.5522], ["C", 0.6667, 1.0, 0.5522], ["C", 0.8333, 0.3333, 0.5522], ["C", 0.0, 0.6667, 0.5522], ["C", 0.0, 0.1667, 0.5522], ["Si", 0.1667, 0.5, 0.5091], ["Si", 0.3333, 0.8333, 0.5091], ["Si", 0.1667, 1.0, 0.5091], ["Si", 0.3333, 0.3333, 0.5091], ["Si", 0.5, 0.6667, 0.5091], ["Si", 0.5, 0.1667, 0.5091], ["Si", 0.6667, 0.5, 0.5091], ["Si", 0.8333, 0.8333, 0.5091], ["Si", 0.6667, 1.0, 0.5091], ["Si", 0.8333, 0.3333, 0.5091], ["Si", 0.0, 0.6667, 0.5091], ["Si", 0.0, 0.1667, 0.5091], ["C", 0.1667, 0.6667, 0.4947], ["C", 0.3333, 0.0, 0.4947], ["C", 0.1667, 0.1667, 0.4947], ["C", 0.3333, 0.5, 0.4947], ["C", 0.5, 0.8333, 0.4947], ["C", 0.5, 0.3333, 0.4947], ["C", 0.6667, 0.6667, 0.4947], ["C", 0.8333, 0.0, 0.4947], ["C", 0.6667, 0.1667, 0.4947], ["C", 0.8333, 0.5, 0.4947], ["C", 0.0, 0.8333, 0.4947], ["C", 0.0, 0.3333, 0.4947], ["Si", 0.1667, 0.6667, 0.4518], ["Si", 0.3333, 0.0, 0.4518], ["Si", 0.1667, 0.1667, 0.4518], ["Si", 0.3333, 0.5, 0.4518], ["Si", 0.5, 0.8333, 0.4518], ["Si", 0.5, 0.3333, 0.4518], ["Si", 0.6667, 0.6667, 0.4518], ["Si", 0.8333, 0.0, 0.4518], ["Si", 0.6667, 0.1667, 0.4518], ["Si", 0.8333, 0.5, 0.4518], ["Si", 0.0, 0.8333, 0.4518], ["Si", 0.0, 0.3333, 0.4518], ["C", 1.0, 0.5, 0.4376], ["C", 0.1667, 0.8333, 0.4376], ["C", 0.0, 0.0, 0.4376], ["C", 0.1667, 0.3333, 0.4376], ["C", 0.3333, 0.6667, 0.4376], ["C", 0.3333, 0.1667, 0.4376], ["C", 0.5, 0.5, 0.4376], ["C", 0.6667, 0.8333, 0.4376], ["C", 0.5, 1.0, 0.4376], ["C", 0.6667, 0.3333, 0.4376], ["C", 0.8333, 0.6667, 0.4376], ["C", 0.8333, 0.1667, 0.4376], ["Si", 1.0, 0.5, 0.3945], ["Si", 0.1667, 0.8333, 0.3945], ["Si", 0.0, 0.0, 0.3945], ["Si", 0.1667, 0.3333, 0.3945], ["Si", 0.3333, 0.6667, 0.3945], ["Si", 0.3333, 0.1667, 0.3945], ["Si", 0.5, 0.5, 0.3945], ["Si", 0.6667, 0.8333, 0.3945], ["Si", 0.5, 1.0, 0.3945], ["Si", 0.6667, 0.3333, 0.3945], ["Si", 0.8333, 0.6667, 0.3945], ["Si", 0.8333, 0.1667, 0.3945], ["C", 0.1667, 0.6667, 0.3801], ["C", 0.3333, 0.0, 0.3801], ["C", 0.1667, 0.1667, 0.3801], ["C", 0.3333, 0.5, 0.3801], ["C", 0.5, 0.8333, 0.3801], ["C", 0.5, 0.3333, 0.3801], ["C", 0.6667, 0.6667, 0.3801], ["C", 0.8333, 0.0, 0.3801], ["C", 0.6667, 0.1667, 0.3801], ["C", 0.8333, 0.5, 0.3801], ["C", 0.0, 0.8333, 0.3801], ["C", 0.0, 0.3333, 0.3801], ["H", 0.1667, 0.6667, 0.3558], ["H", 0.3333, 0.0, 0.3558], ["H", 0.1667, 0.1667, 0.3558], ["H", 0.3333, 0.5, 0.3558], ["H", 0.5, 0.8333, 0.3558], ["H", 0.5, 0.3333, 0.3558], ["H", 0.6667, 0.6667, 0.3558], ["H", 0.8333, 0.0, 0.3558], ["H", 0.6667, 0.1667, 0.3558], ["H", 0.8333, 0.5, 0.3558], ["H", 0.0, 0.8333, 0.3558], ["H", 0.0, 0.3333, 0.3558], ["Si", 0.0028, 0.5028, 0.9998], ["Si", 0.1681, 0.8354, 0.9999], ["Si", 0.0004, 0.0012, 0.0011], ["Si", 0.1724, 0.3352, 0.0006], ["Si", 0.3332, 0.6675, 0.0011], ["Si", 0.3366, 0.169, 0.9996], ["Si", 0.5014, 0.5017, 0.9989], ["Si", 0.6658, 0.833, 0.9996], ["Si", 0.5003, 0.0007, 0.999], ["Si", 0.6699, 0.3371, 0.9982], ["Si", 0.8359, 0.67, 0.9996], ["Si", 0.8398, 0.1715, 0.9982], ["C", 0.1673, 0.6687, 0.0145], ["C", 0.3354, 0.0022, 0.0142], ["C", 0.1686, 0.1667, 0.0145], ["C", 0.3364, 0.5016, 0.0146], ["C", 0.5016, 0.8353, 0.0142], ["C", 0.5035, 0.3363, 0.0135], ["C", 0.6672, 0.6676, 0.0139], ["C", 0.8326, 0.0019, 0.0136], ["C", 0.6703, 0.1691, 0.0123], ["C", 0.8347, 0.5022, 0.0138], ["C", 0.0016, 0.8354, 0.0145], ["C", 0.0037, 0.3353, 0.014], ["Si", 0.1665, 0.6669, 0.0573], ["Si", 0.3337, 0.0004, 0.057], ["Si", 0.1672, 0.1665, 0.0573], ["Si", 0.334, 0.5002, 0.0573], ["Si", 0.5005, 0.8339, 0.0571], ["Si", 0.501, 0.3341, 0.0568], ["Si", 0.6664, 0.6665, 0.057], ["Si", 0.8328, 0.0006, 0.057], ["Si", 0.6675, 0.1672, 0.0563], ["Si", 0.8332, 0.5003, 0.0568], ["Si", 0.0004, 0.8335, 0.0573], ["Si", 0.0004, 0.3335, 0.057], ["C", 0.1667, 0.5, 0.0715], ["C", 0.3333, 0.8333, 0.0715], ["C", 0.1667, 1.0, 0.0715], ["C", 0.3333, 0.3333, 0.0715], ["C", 0.5, 0.6667, 0.0715], ["C", 0.5, 0.1667, 0.0715], ["C", 0.6667, 0.5, 0.0715], ["C", 0.8333, 0.8333, 0.0715], ["C", 0.6667, 1.0, 0.0715], ["C", 0.8333, 0.3333, 0.0715], ["C", 0.0, 0.6667, 0.0715], ["C", 0.0, 0.1667, 0.0715], ["Si", 0.1667, 0.5, 0.1146], ["Si", 0.3333, 0.8333, 0.1146], ["Si", 0.1667, 1.0, 0.1146], ["Si", 0.3333, 0.3333, 0.1146], ["Si", 0.5, 0.6667, 0.1146], ["Si", 0.5, 0.1667, 0.1146], ["Si", 0.6667, 0.5, 0.1146], ["Si", 0.8333, 0.8333, 0.1146], ["Si", 0.6667, 1.0, 0.1146], ["Si", 0.8333, 0.3333, 0.1146], ["Si", 0.0, 0.6667, 0.1146], ["Si", 0.0, 0.1667, 0.1146], ["C", 0.1667, 0.6667, 0.129], ["C", 0.3333, 0.0, 0.129], ["C", 0.1667, 0.1667, 0.129], ["C", 0.3333, 0.5, 0.129], ["C", 0.5, 0.8333, 0.129], ["C", 0.5, 0.3333, 0.129], ["C", 0.6667, 0.6667, 0.129], ["C", 0.8333, 0.0, 0.129], ["C", 0.6667, 0.1667, 0.129], ["C", 0.8333, 0.5, 0.129], ["C", 0.0, 0.8333, 0.129], ["C", 0.0, 0.3333, 0.129], ["Si", 0.1667, 0.6667, 0.1719], ["Si", 0.3333, 0.0, 0.1719], ["Si", 0.1667, 0.1667, 0.1719], ["Si", 0.3333, 0.5, 0.1719], ["Si", 0.5, 0.8333, 0.1719], ["Si", 0.5, 0.3333, 0.1719], ["Si", 0.6667, 0.6667, 0.1719], ["Si", 0.8333, 0.0, 0.1719], ["Si", 0.6667, 0.1667, 0.1719], ["Si", 0.8333, 0.5, 0.1719], ["Si", 0.0, 0.8333, 0.1719], ["Si", 0.0, 0.3333, 0.1719], ["C", 1.0, 0.5, 0.1861], ["C", 0.1667, 0.8333, 0.1861], ["C", 0.0, 0.0, 0.1861], ["C", 0.1667, 0.3333, 0.1861], ["C", 0.3333, 0.6667, 0.1861], ["C", 0.3333, 0.1667, 0.1861], ["C", 0.5, 0.5, 0.1861], ["C", 0.6667, 0.8333, 0.1861], ["C", 0.5, 1.0, 0.1861], ["C", 0.6667, 0.3333, 0.1861], ["C", 0.8333, 0.6667, 0.1861], ["C", 0.8333, 0.1667, 0.1861], ["Si", 1.0, 0.5, 0.2292], ["Si", 0.1667, 0.8333, 0.2292], ["Si", 0.0, 0.0, 0.2292], ["Si", 0.1667, 0.3333, 0.2292], ["Si", 0.3333, 0.6667, 0.2292], ["Si", 0.3333, 0.1667, 0.2292], ["Si", 0.5, 0.5, 0.2292], ["Si", 0.6667, 0.8333, 0.2292], ["Si", 0.5, 1.0, 0.2292], ["Si", 0.6667, 0.3333, 0.2292], ["Si", 0.8333, 0.6667, 0.2292], ["Si", 0.8333, 0.1667, 0.2292], ["C", 0.1667, 0.6667, 0.2436], ["C", 0.3333, 0.0, 0.2436], ["C", 0.1667, 0.1667, 0.2436], ["C", 0.3333, 0.5, 0.2436], ["C", 0.5, 0.8333, 0.2436], ["C", 0.5, 0.3333, 0.2436], ["C", 0.6667, 0.6667, 0.2436], ["C", 0.8333, 0.0, 0.2436], ["C", 0.6667, 0.1667, 0.2436], ["C", 0.8333, 0.5, 0.2436], ["C", 0.0, 0.8333, 0.2436], ["C", 0.0, 0.3333, 0.2436], ["H", 0.1667, 0.6667, 0.2679], ["H", 0.3333, 0.0, 0.2679], ["H", 0.1667, 0.1667, 0.2679], ["H", 0.3333, 0.5, 0.2679], ["H", 0.5, 0.8333, 0.2679], ["H", 0.5, 0.3333, 0.2679], ["H", 0.6667, 0.6667, 0.2679], ["H", 0.8333, 0.0, 0.2679], ["H", 0.6667, 0.1667, 0.2679], ["H", 0.8333, 0.5, 0.2679], ["H", 0.0, 0.8333, 0.2679], ["H", 0.0, 0.3333, 0.2679], ["O", 0.1414, 0.843, 0.897], ["O", 0.4408, 0.5177, 0.9039], ["O", 0.8443, 0.1835, 0.6604], ["O", 0.4962, 0.5016, 0.9609], ["O", 0.5578, 0.7223, 0.7196], ["O", 0.9661, 0.5279, 0.8991], ["O", 0.3459, 0.1804, 0.9625], ["O", 0.8472, 0.4232, 0.8058], ["O", 0.9991, 0.1924, 0.7145], ["O", 0.3299, 0.0907, 0.8466], ["O", 0.386, 0.0977, 0.907], ["Zr", 0.4601, 0.1113, 0.8101], ["O", 0.0738, 0.1163, 0.8444], ["O", 0.7884, 0.5841, 0.8448], ["O", 0.335, 0.1878, 0.6612], ["Zr", 0.9118, 0.9463, 0.8244], ["Zr", 0.4255, 0.3304, 0.9283], ["O", 0.607, 0.2861, 0.8349], ["Zr", 0.843, 0.3516, 0.9344], ["O", 0.0645, 0.6248, 0.844], ["O", 0.525, 0.0037, 0.8412], ["Zr", 0.5535, 0.1833, 0.8775], ["O", 0.4978, 0.2015, 0.7229], ["O", 0.8094, 0.6063, 0.7807], ["Zr", 0.1634, 0.1714, 0.6884], ["Zr", 0.588, 0.8862, 0.815], ["O", 0.9933, 0.4939, 0.963], ["Zr", 0.1667, 0.0516, 0.8761], ["O", 0.4131, 0.6886, 0.8062], ["Ta", 0.0668, 0.4516, 0.8736], ["Zr", 0.9866, 0.8089, 0.6884], ["O", 0.5433, 0.5148, 0.7826], ["Zr", 0.5255, 0.3564, 0.6868], ["O", 0.8581, 0.8384, 0.7277], ["O", 0.659, 0.3317, 0.6598], ["Zr", 0.0498, 0.1813, 0.9332], ["O", 0.9859, 0.0025, 0.9636], ["Zr", 0.6258, 0.5993, 0.8766], ["Zr", 0.8327, 0.8259, 0.9333], ["O", 0.085, 0.3444, 0.805], ["Zr", 0.1258, 0.972, 0.7618], ["O", 0.1348, 0.0001, 0.7157], ["O", 0.0336, 0.3369, 0.9085], ["Ta", 0.6722, 0.4701, 0.8109], ["O", 0.5032, 0.4937, 0.6603], ["O", 0.3263, 0.3106, 0.7144], ["Zr", 0.4363, 0.3268, 0.754], ["Ta", 0.5093, 0.8317, 0.6896], ["O", 0.9991, 0.8536, 0.7971], ["O", 0.8629, 0.1891, 0.9596], ["Zr", 0.6705, 0.6725, 0.7475], ["O", 0.2295, 0.2279, 0.9065], ["O", 0.3134, 0.1258, 0.7783], ["O", 0.8219, 0.6701, 0.9009], ["O", 0.5095, 0.9828, 0.6625], ["O", 0.3361, 0.6678, 0.9644], ["O", 0.4876, 0.9906, 0.9619], ["Zr", 0.0894, 0.3384, 0.7548], ["O", 0.1401, 0.3195, 0.6611], ["O", 0.8554, 0.215, 0.7657], ["O", 0.8028, 0.0705, 0.8186], ["O", 0.6993, 0.8043, 0.8396], ["O", 0.0096, 0.998, 0.661], ["O", 0.9951, 0.4866, 0.6605], ["O", 0.0057, 0.6766, 0.7167], ["Zr", 0.8323, 0.0056, 0.7428], ["O", 0.8397, 0.6871, 0.9628], ["O", 0.5908, 0.297, 0.7792], ["O", 0.5538, 0.026, 0.7813], ["O", 0.1713, 0.8384, 0.9628], ["Ta", 0.9815, 0.6964, 0.8762], ["O", 0.9915, 0.8571, 0.855], ["O", 0.3853, 0.7859, 0.9089], ["O", 0.1266, 0.4668, 0.7163], ["Ta", 0.8912, 0.2712, 0.8103], ["Zr", 0.326, 0.9082, 0.9315], ["O", 0.5771, 0.3812, 0.8938], ["O", 0.713, 0.8608, 0.7759], ["O", 0.9736, 0.9972, 0.9065], ["O", 0.1814, 0.3248, 0.9635], ["O", 0.2842, 0.3852, 0.7707], ["Zr", 0.6445, 0.1696, 0.7426], ["O", 0.1715, 0.8031, 0.7687], ["O", 0.913, 0.31, 0.8536], ["O", 0.0225, 0.094, 0.7681], ["Zr", 0.4736, 0.6871, 0.9312], ["O", 0.1478, 0.8308, 0.6613], ["O", 0.8139, 0.3204, 0.7142], ["Zr", 0.1715, 0.6723, 0.7324], ["O", 0.6795, 0.3407, 0.9603], ["O", 0.3641, 0.687, 0.6624], ["Ta", 0.9558, 0.3357, 0.6883], ["O", 0.6599, 0.7727, 0.9043], ["O", 0.0859, 0.5345, 0.7701], ["Zr", 0.0094, 0.6483, 0.7972], ["O", 0.6595, 0.8387, 0.6615], ["O", 0.7129, 0.2083, 0.9018], ["O", 0.2374, 0.4881, 0.8544], ["O", 0.6633, 0.8229, 0.9615], ["O", 0.6084, 0.484, 0.7254], ["O", 0.5085, 0.4819, 0.8371], ["Zr", 0.3419, 0.4885, 0.8143], ["O", 0.8321, 0.674, 0.6603], ["O", 0.6667, 0.0156, 0.72], ["O", 0.3605, 0.8188, 0.716]]}, "structure_after_r2scan": {"lattice_angstrom": [[9.228, 5.328, 0.0], [-9.228, 5.328, 0.0], [0.0, 0.0, 43.94]], "sites_fractional": [["Si", 0.9995, 0.4992, 0.623], ["Si", 0.1653, 0.8326, 0.6241], ["Si", 0.9991, 0.9968, 0.6231], ["Si", 0.1615, 0.3322, 0.6236], ["Si", 0.3392, 0.6701, 0.6252], ["Si", 0.3338, 0.1693, 0.6232], ["Si", 0.4998, 0.5005, 0.6236], ["Si", 0.6664, 0.8334, 0.6239], ["Si", 0.5015, 0.9975, 0.6251], ["Si", 0.6658, 0.3325, 0.6231], ["Si", 0.8313, 0.6662, 0.6235], ["Si", 0.8329, 0.1669, 0.623], ["C", 0.1689, 0.6668, 0.6108], ["C", 0.3346, 0.0007, 0.6111], ["C", 0.1655, 0.1665, 0.6096], ["C", 0.3312, 0.4994, 0.6107], ["C", 0.5011, 0.834, 0.609], ["C", 0.4998, 0.3337, 0.6088], ["C", 0.6657, 0.6671, 0.6095], ["C", 0.8338, 1.0, 0.6099], ["C", 0.6653, 0.1651, 0.6099], ["C", 0.8331, 0.5, 0.6096], ["C", 0.9993, 0.8319, 0.6088], ["C", 0.9984, 0.3332, 0.6085], ["Si", 0.1674, 0.6667, 0.567], ["Si", 0.3339, 0.0001, 0.567], ["Si", 0.1664, 0.1666, 0.5664], ["Si", 0.3328, 0.5, 0.5669], ["Si", 0.5, 0.8334, 0.5665], ["Si", 0.4999, 0.3333, 0.5662], ["Si", 0.6664, 0.6668, 0.5665], ["Si", 0.8332, 0.9997, 0.5665], ["Si", 0.666, 0.1659, 0.5666], ["Si", 0.8333, 0.5, 0.5665], ["Si", 0.9997, 0.833, 0.5663], ["Si", 0.9997, 0.3333, 0.566], ["C", 0.1667, 0.5, 0.5522], ["C", 0.3333, 0.8333, 0.5522], ["C", 0.1667, 1.0, 0.5522], ["C", 0.3333, 0.3333, 0.5522], ["C", 0.5, 0.6667, 0.5522], ["C", 0.5, 0.1667, 0.5522], ["C", 0.6667, 0.5, 0.5522], ["C", 0.8333, 0.8333, 0.5522], ["C", 0.6667, 1.0, 0.5522], ["C", 0.8333, 0.3333, 0.5522], ["C", 0.0, 0.6667, 0.5522], ["C", 0.0, 0.1667, 0.5522], ["Si", 0.1667, 0.5, 0.5091], ["Si", 0.3333, 0.8333, 0.5091], ["Si", 0.1667, 1.0, 0.5091], ["Si", 0.3333, 0.3333, 0.5091], ["Si", 0.5, 0.6667, 0.5091], ["Si", 0.5, 0.1667, 0.5091], ["Si", 0.6667, 0.5, 0.5091], ["Si", 0.8333, 0.8333, 0.5091], ["Si", 0.6667, 1.0, 0.5091], ["Si", 0.8333, 0.3333, 0.5091], ["Si", 0.0, 0.6667, 0.5091], ["Si", 0.0, 0.1667, 0.5091], ["C", 0.1667, 0.6667, 0.4947], ["C", 0.3333, 0.0, 0.4947], ["C", 0.1667, 0.1667, 0.4947], ["C", 0.3333, 0.5, 0.4947], ["C", 0.5, 0.8333, 0.4947], ["C", 0.5, 0.3333, 0.4947], ["C", 0.6667, 0.6667, 0.4947], ["C", 0.8333, 0.0, 0.4947], ["C", 0.6667, 0.1667, 0.4947], ["C", 0.8333, 0.5, 0.4947], ["C", 0.0, 0.8333, 0.4947], ["C", 0.0, 0.3333, 0.4947], ["Si", 0.1667, 0.6667, 0.4518], ["Si", 0.3333, 0.0, 0.4518], ["Si", 0.1667, 0.1667, 0.4518], ["Si", 0.3333, 0.5, 0.4518], ["Si", 0.5, 0.8333, 0.4518], ["Si", 0.5, 0.3333, 0.4518], ["Si", 0.6667, 0.6667, 0.4518], ["Si", 0.8333, 0.0, 0.4518], ["Si", 0.6667, 0.1667, 0.4518], ["Si", 0.8333, 0.5, 0.4518], ["Si", 0.0, 0.8333, 0.4518], ["Si", 0.0, 0.3333, 0.4518], ["C", 1.0, 0.5, 0.4376], ["C", 0.1667, 0.8333, 0.4376], ["C", 0.0, 0.0, 0.4376], ["C", 0.1667, 0.3333, 0.4376], ["C", 0.3333, 0.6667, 0.4376], ["C", 0.3333, 0.1667, 0.4376], ["C", 0.5, 0.5, 0.4376], ["C", 0.6667, 0.8333, 0.4376], ["C", 0.5, 1.0, 0.4376], ["C", 0.6667, 0.3333, 0.4376], ["C", 0.8333, 0.6667, 0.4376], ["C", 0.8333, 0.1667, 0.4376], ["Si", 1.0, 0.5, 0.3945], ["Si", 0.1667, 0.8333, 0.3945], ["Si", 0.0, 0.0, 0.3945], ["Si", 0.1667, 0.3333, 0.3945], ["Si", 0.3333, 0.6667, 0.3945], ["Si", 0.3333, 0.1667, 0.3945], ["Si", 0.5, 0.5, 0.3945], ["Si", 0.6667, 0.8333, 0.3945], ["Si", 0.5, 1.0, 0.3945], ["Si", 0.6667, 0.3333, 0.3945], ["Si", 0.8333, 0.6667, 0.3945], ["Si", 0.8333, 0.1667, 0.3945], ["C", 0.1667, 0.6667, 0.3801], ["C", 0.3333, 0.0, 0.3801], ["C", 0.1667, 0.1667, 0.3801], ["C", 0.3333, 0.5, 0.3801], ["C", 0.5, 0.8333, 0.3801], ["C", 0.5, 0.3333, 0.3801], ["C", 0.6667, 0.6667, 0.3801], ["C", 0.8333, 0.0, 0.3801], ["C", 0.6667, 0.1667, 0.3801], ["C", 0.8333, 0.5, 0.3801], ["C", 0.0, 0.8333, 0.3801], ["C", 0.0, 0.3333, 0.3801], ["H", 0.1667, 0.6667, 0.3558], ["H", 0.3333, 0.0, 0.3558], ["H", 0.1667, 0.1667, 0.3558], ["H", 0.3333, 0.5, 0.3558], ["H", 0.5, 0.8333, 0.3558], ["H", 0.5, 0.3333, 0.3558], ["H", 0.6667, 0.6667, 0.3558], ["H", 0.8333, 0.0, 0.3558], ["H", 0.6667, 0.1667, 0.3558], ["H", 0.8333, 0.5, 0.3558], ["H", 0.0, 0.8333, 0.3558], ["H", 0.0, 0.3333, 0.3558], ["Si", 0.0004, 0.5005, 0.0], ["Si", 0.166, 0.8335, 0.0003], ["Si", 0.998, 0.9987, 0.0013], ["Si", 0.1696, 0.3325, 0.0005], ["Si", 0.3309, 0.6652, 0.0013], ["Si", 0.3345, 0.1668, 0.9998], ["Si", 0.4989, 0.4991, 0.9991], ["Si", 0.6637, 0.8306, 0.0], ["Si", 0.4979, 0.9983, 0.9992], ["Si", 0.6679, 0.3348, 0.9989], ["Si", 0.8338, 0.6678, 0.0001], ["Si", 0.8371, 0.1691, 0.9987], ["C", 0.1653, 0.6666, 0.0145], ["C", 0.3337, 0.0005, 0.0143], ["C", 0.1667, 0.1647, 0.0145], ["C", 0.3339, 0.4993, 0.0145], ["C", 0.4997, 0.8333, 0.0143], ["C", 0.5014, 0.3342, 0.0136], ["C", 0.6653, 0.6654, 0.014], ["C", 0.8307, 0.9999, 0.0137], ["C", 0.668, 0.1667, 0.0125], ["C", 0.8332, 0.5006, 0.014], ["C", 0.9999, 0.8336, 0.0146], ["C", 0.0021, 0.3335, 0.014], ["Si", 0.1661, 0.6665, 0.0573], ["Si", 0.3333, 0.0001, 0.0571], ["Si", 0.1667, 0.166, 0.0573], ["Si", 0.3335, 0.4996, 0.0573], ["Si", 0.5002, 0.8335, 0.0572], ["Si", 0.5006, 0.3338, 0.0569], ["Si", 0.6659, 0.666, 0.0571], ["Si", 0.8323, 0.0002, 0.0571], ["Si", 0.667, 0.1666, 0.0565], ["Si", 0.833, 0.5001, 0.057], ["Si", 0.0002, 0.8333, 0.0574], ["Si", 0.0003, 0.3332, 0.057], ["C", 0.1667, 0.5, 0.0715], ["C", 0.3333, 0.8333, 0.0715], ["C", 0.1667, 1.0, 0.0715], ["C", 0.3333, 0.3333, 0.0715], ["C", 0.5, 0.6667, 0.0715], ["C", 0.5, 0.1667, 0.0715], ["C", 0.6667, 0.5, 0.0715], ["C", 0.8333, 0.8333, 0.0715], ["C", 0.6667, 1.0, 0.0715], ["C", 0.8333, 0.3333, 0.0715], ["C", 0.0, 0.6667, 0.0715], ["C", 0.0, 0.1667, 0.0715], ["Si", 0.1667, 0.5, 0.1146], ["Si", 0.3333, 0.8333, 0.1146], ["Si", 0.1667, 1.0, 0.1146], ["Si", 0.3333, 0.3333, 0.1146], ["Si", 0.5, 0.6667, 0.1146], ["Si", 0.5, 0.1667, 0.1146], ["Si", 0.6667, 0.5, 0.1146], ["Si", 0.8333, 0.8333, 0.1146], ["Si", 0.6667, 1.0, 0.1146], ["Si", 0.8333, 0.3333, 0.1146], ["Si", 0.0, 0.6667, 0.1146], ["Si", 0.0, 0.1667, 0.1146], ["C", 0.1667, 0.6667, 0.129], ["C", 0.3333, 0.0, 0.129], ["C", 0.1667, 0.1667, 0.129], ["C", 0.3333, 0.5, 0.129], ["C", 0.5, 0.8333, 0.129], ["C", 0.5, 0.3333, 0.129], ["C", 0.6667, 0.6667, 0.129], ["C", 0.8333, 0.0, 0.129], ["C", 0.6667, 0.1667, 0.129], ["C", 0.8333, 0.5, 0.129], ["C", 0.0, 0.8333, 0.129], ["C", 0.0, 0.3333, 0.129], ["Si", 0.1667, 0.6667, 0.1719], ["Si", 0.3333, 0.0, 0.1719], ["Si", 0.1667, 0.1667, 0.1719], ["Si", 0.3333, 0.5, 0.1719], ["Si", 0.5, 0.8333, 0.1719], ["Si", 0.5, 0.3333, 0.1719], ["Si", 0.6667, 0.6667, 0.1719], ["Si", 0.8333, 0.0, 0.1719], ["Si", 0.6667, 0.1667, 0.1719], ["Si", 0.8333, 0.5, 0.1719], ["Si", 0.0, 0.8333, 0.1719], ["Si", 0.0, 0.3333, 0.1719], ["C", 1.0, 0.5, 0.1861], ["C", 0.1667, 0.8333, 0.1861], ["C", 0.0, 0.0, 0.1861], ["C", 0.1667, 0.3333, 0.1861], ["C", 0.3333, 0.6667, 0.1861], ["C", 0.3333, 0.1667, 0.1861], ["C", 0.5, 0.5, 0.1861], ["C", 0.6667, 0.8333, 0.1861], ["C", 0.5, 1.0, 0.1861], ["C", 0.6667, 0.3333, 0.1861], ["C", 0.8333, 0.6667, 0.1861], ["C", 0.8333, 0.1667, 0.1861], ["Si", 1.0, 0.5, 0.2292], ["Si", 0.1667, 0.8333, 0.2292], ["Si", 0.0, 0.0, 0.2292], ["Si", 0.1667, 0.3333, 0.2292], ["Si", 0.3333, 0.6667, 0.2292], ["Si", 0.3333, 0.1667, 0.2292], ["Si", 0.5, 0.5, 0.2292], ["Si", 0.6667, 0.8333, 0.2292], ["Si", 0.5, 1.0, 0.2292], ["Si", 0.6667, 0.3333, 0.2292], ["Si", 0.8333, 0.6667, 0.2292], ["Si", 0.8333, 0.1667, 0.2292], ["C", 0.1667, 0.6667, 0.2436], ["C", 0.3333, 0.0, 0.2436], ["C", 0.1667, 0.1667, 0.2436], ["C", 0.3333, 0.5, 0.2436], ["C", 0.5, 0.8333, 0.2436], ["C", 0.5, 0.3333, 0.2436], ["C", 0.6667, 0.6667, 0.2436], ["C", 0.8333, 0.0, 0.2436], ["C", 0.6667, 0.1667, 0.2436], ["C", 0.8333, 0.5, 0.2436], ["C", 0.0, 0.8333, 0.2436], ["C", 0.0, 0.3333, 0.2436], ["H", 0.1667, 0.6667, 0.2679], ["H", 0.3333, 0.0, 0.2679], ["H", 0.1667, 0.1667, 0.2679], ["H", 0.3333, 0.5, 0.2679], ["H", 0.5, 0.8333, 0.2679], ["H", 0.5, 0.3333, 0.2679], ["H", 0.6667, 0.6667, 0.2679], ["H", 0.8333, 0.0, 0.2679], ["H", 0.6667, 0.1667, 0.2679], ["H", 0.8333, 0.5, 0.2679], ["H", 0.0, 0.8333, 0.2679], ["H", 0.0, 0.3333, 0.2679], ["O", 0.1323, 0.8382, 0.8974], ["O", 0.4315, 0.5128, 0.9041], ["O", 0.8391, 0.1788, 0.6605], ["O", 0.4911, 0.497, 0.9611], ["O", 0.6299, 0.7776, 0.7207], ["O", 0.9608, 0.5227, 0.8994], ["O", 0.3434, 0.1766, 0.9626], ["O", 0.8349, 0.4141, 0.8059], ["O", 0.9827, 0.1749, 0.7135], ["O", 0.3143, 0.0818, 0.8458], ["O", 0.3792, 0.0912, 0.9069], ["Zr", 0.442, 0.1012, 0.8093], ["O", 0.0558, 0.1037, 0.844], ["O", 0.7755, 0.5748, 0.8447], ["O", 0.3331, 0.1875, 0.6612], ["Zr", 0.8944, 0.9322, 0.8238], ["Zr", 0.4153, 0.3249, 0.9285], ["O", 0.5909, 0.2768, 0.8346], ["Zr", 0.8375, 0.3474, 0.9351], ["O", 0.0546, 0.6186, 0.8442], ["O", 0.51, 0.9959, 0.8411], ["Zr", 0.545, 0.1764, 0.8777], ["O", 0.4948, 0.2036, 0.7227], ["O", 0.8003, 0.5953, 0.7806], ["Zr", 0.1568, 0.1651, 0.6881], ["Zr", 0.5752, 0.8807, 0.8153], ["O", 0.9887, 0.4891, 0.9631], ["Zr", 0.1517, 0.0444, 0.8754], ["O", 0.4013, 0.6819, 0.8063], ["Ta", 0.055, 0.4426, 0.8735], ["Zr", 0.9945, 0.8029, 0.6882], ["O", 0.5362, 0.5108, 0.7829], ["Zr", 0.5207, 0.3546, 0.6865], ["O", 0.8861, 0.8313, 0.7339], ["O", 0.656, 0.3308, 0.6602], ["Zr", 0.0409, 0.1747, 0.9335], ["O", 0.9816, 0.9973, 0.9637], ["Zr", 0.6159, 0.5926, 0.8769], ["Zr", 0.8265, 0.8189, 0.934], ["O", 0.0693, 0.3258, 0.8051], ["Zr", 0.1038, 0.9556, 0.7601], ["O", 0.1406, 0.9967, 0.714], ["O", 0.0215, 0.327, 0.9082], ["Ta", 0.6585, 0.4598, 0.8117], ["O", 0.5023, 0.4948, 0.6606], ["O", 0.317, 0.3066, 0.7145], ["Zr", 0.4236, 0.3199, 0.754], ["Ta", 0.5183, 0.84, 0.6886], ["O", 0.9922, 0.8436, 0.798], ["O", 0.8574, 0.1849, 0.96], ["Zr", 0.685, 0.6657, 0.7504], ["O", 0.2191, 0.219, 0.9065], ["O", 0.2994, 0.1153, 0.7766], ["O", 0.812, 0.6599, 0.9013], ["O", 0.5078, 0.9824, 0.6628], ["O", 0.3315, 0.6645, 0.9645], ["O", 0.4843, 0.9871, 0.9621], ["Zr", 0.0749, 0.3138, 0.7552], ["O", 0.1357, 0.3159, 0.6612], ["O", 0.8418, 0.2006, 0.7657], ["O", 0.789, 0.0615, 0.8201], ["O", 0.6827, 0.7937, 0.8402], ["O", 0.007, 0.9919, 0.6609], ["O", 0.9933, 0.4826, 0.6607], ["O", 0.015, 0.6648, 0.7143], ["Zr", 0.8069, 0.9814, 0.7398], ["O", 0.8361, 0.6825, 0.9632], ["O", 0.578, 0.2908, 0.7792], ["O", 0.5448, 0.0211, 0.7813], ["O", 0.1673, 0.8363, 0.9632], ["Ta", 0.9737, 0.6919, 0.8768], ["O", 0.9758, 0.8469, 0.8553], ["O", 0.3817, 0.7832, 0.9093], ["O", 0.117, 0.4489, 0.7175], ["Ta", 0.8769, 0.2593, 0.8101], ["Zr", 0.3219, 0.9052, 0.9322], ["O", 0.566, 0.3738, 0.8939], ["O", 0.7197, 0.8588, 0.7785], ["O", 0.9639, 0.9904, 0.9067], ["O", 0.1762, 0.3194, 0.9632], ["O", 0.274, 0.3769, 0.7716], ["Zr", 0.6413, 0.1733, 0.743], ["O", 0.1602, 0.7916, 0.7681], ["O", 0.8995, 0.3033, 0.8533], ["O", 0.0112, 0.0852, 0.7661], ["Zr", 0.4685, 0.6835, 0.9317], ["O", 0.1537, 0.8302, 0.6611], ["O", 0.8114, 0.3207, 0.7147], ["Zr", 0.1714, 0.6573, 0.7342], ["O", 0.6774, 0.3373, 0.9611], ["O", 0.3686, 0.6902, 0.6623], ["Ta", 0.9507, 0.331, 0.6883], ["O", 0.6535, 0.7653, 0.9047], ["O", 0.0767, 0.5217, 0.7714], ["Zr", 0.0014, 0.6384, 0.7975], ["O", 0.6619, 0.8382, 0.6611], ["O", 0.7043, 0.2043, 0.9022], ["O", 0.2258, 0.4791, 0.8541], ["O", 0.6598, 0.819, 0.9618], ["O", 0.5963, 0.4846, 0.7256], ["O", 0.4964, 0.4728, 0.8373], ["Zr", 0.3304, 0.4819, 0.8146], ["O", 0.8348, 0.6734, 0.6606], ["O", 0.6539, 0.021, 0.7184], ["O", 0.3714, 0.7815, 0.7191]]}, "definitions": "The barrier for holes is the channel's valence edge less the insulator's, and that for electrons is the insulator's conduction edge less the channel's. By our own rule, the glass's valence edge passes over one filled level for every 20 anions, which in oxides usually puts it 0.2 to 0.7 eV under the highest, and with nitrogen can put it further. Its conduction edge passes over up to as many empty levels that are spread over fewer than ten atoms.", "run_times": ["r²SCAN and HSE06 on the channel's crystal (8 atoms): 8 s on 16 vCPUs (Intel Xeon).", "melt, quench and vibrations of the glass with PET-MAD, 6 runs (93 atoms): 1,764 to 1,951 s each on 4 vCPUs (AMD EPYC).", "r²SCAN relaxation of the glass in the DFT code, 6 runs (93 atoms): 109 to 373 s each on 16 vCPUs (AMD EPYC, Intel Xeon).", "levels of the glass in the DFT code, once with HSE06 and twice with dielectric-dependent PBE0, 6 runs (93 atoms): 173 to 375 s each on 16 vCPUs (AMD EPYC).", "melt and quench of the insulator on the channel with PET-MAD, 10 runs (273 atoms): 661 to 1,506 s each on 16 vCPUs (AMD EPYC, Intel Xeon).", "r²SCAN relaxation of the stack in the DFT code, 10 runs (369 atoms): 159 to 1,036 s each on 16 vCPUs (AMD EPYC, Intel Xeon)."]}